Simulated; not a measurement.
{"formula": "TlMgSbI6", "space_group": "P312", "property": "orbital make-up of the electronic states", "method": {"name": "r²SCAN+rVV10, with Löwdin's projections of the states", "program": "our DFT code", "known_error": "In our tests on 61 crystals, our DFT code and VASP agreed within 0.05 eV on a centre and 1 point on a share nine times in ten, but another choice of orbitals often changes a share by 10 to 60% of itself, and typically moves a centre by 0.1 eV, or by 0.3 for an early metal's d and 0.7 for a metal's p."}, "notes": ["Our DFT code projects the states on free atoms' orbitals, made orthogonal by Löwdin's method, and our own script averages over energy, so counts and shares are approximate.", "A shell's centre is the mean energy of the middle 80% of its filled states, over all its element's atoms, and its marks are the means around their 10% and 90% points. Its count includes its share of the bonds, so a formally empty shell has one too.", "Energies are from the valence-band top, and states are counted down to −17 eV. A shell may have gaps between its marks, so its centre is a mean and needn't be a level. Weight in a distant band can pull a mark far out, and the centre too.", "The shares of the highest filled and the lowest empty state are means over any states that are degenerate with them. Those within 0.3 eV can differ, since a flatter band nearby can outweigh that state.", "The rest of the states lies in shells that aren't named, such as most elements' outer s, or in no orbital, as between the atoms. Most metals' empty p shells aren't projected on, so their neighbours' counts and shares take in part of that weight.", "These states are calculated without spin–orbit coupling, which would split I 5p, Sb 5p and Tl 6p.", "The remaining notes are on the crystal's structure and ground state.", "Without spin–orbit coupling, the gap in r²SCAN+rVV10 of a halide of Tl or Pb is typically about 10% too narrow.", "With spin–orbit coupling a gap in r²SCAN+rVV10 is usually too narrow, so it needn't be nearer the real one than the gap without."], "values": {"filled_shells": {"Tl 6s": {"electrons_per_atom": 2.0, "centre_eV": -4.06, "lower_mark_eV": -5.1, "upper_mark_eV": -0.5}, "Tl 6p": {"electrons_per_atom": 1.0, "centre_eV": null, "lower_mark_eV": null, "upper_mark_eV": -1.2}, "Sb 5s": {"electrons_per_atom": 2.0, "centre_eV": -8.14, "lower_mark_eV": -12.2, "upper_mark_eV": -0.6}, "Sb 5p": {"electrons_per_atom": 2.4, "centre_eV": null, "lower_mark_eV": null, "upper_mark_eV": -2.3}, "I 5p": {"electrons_per_atom": 5.4, "centre_eV": -1.74, "lower_mark_eV": -3.7, "upper_mark_eV": -0.6}}, "shares_within_0.3_eV_of_the_valence_band_top_percent": {"I 5p": 81, "Sb 5s": 12, "Tl 6s": 5, "Tl 6p": 1, "the rest": 1}, "shares_within_0.3_eV_of_the_conduction_band_bottom_percent": {"Sb 5p": 50, "I 5p": 26, "Tl 6p": 13, "the rest": 10}, "shares_of_the_highest_filled_state_percent": {"I 5p": 73, "Tl 6s": 12, "Sb 5s": 12, "the rest": 3}, "shares_of_the_lowest_empty_state_percent": {"Sb 5p": 51, "I 5p": 23, "Tl 6p": 15, "the rest": 11}}, "structure": {"cell": {"a": 7.609, "c": 7.414}, "sites": [["Tl", "1a", 0, 0, 0], ["Mg", "1d", "1/3", "2/3", 0.5], ["Sb", "1f", "2/3", "1/3", 0.5], ["I", "6l", 0.0106, 0.3714, 0.733]], "relaxed_in": "r²SCAN+rVV10", "starting_structure": "a calculated one from the Alexandria database"}, "ground_state": {"method": "r²SCAN+rVV10", "program": "our DFT code", "energy_above_hull_meV_per_atom": 42, "magnetic_order": "none"}, "notes_on_the_results": {"notes": ["Part of Tl 6p lies far down, among the s bands, which pull its lower mark down to −12.2 eV, and can pull its centre too, which comes out at −4.02 eV, so neither is given as a value.", "Part of Sb 5p lies far down, among the s bands, which pull its lower mark down to −10.1 eV, and can pull its centre too, which comes out at −3.91 eV, so neither is given as a value."]}, "run_times": {"this_property": ["Our DFT code, r²SCAN+rVV10 single point with density of states (9 atoms, 4×4×4 k-mesh, 648-point k-mesh for the density of states): 46 s on 16 vCPUs (Intel Xeon)."]}}